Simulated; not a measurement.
{"formula": "Mo3SeBr7", "space_group": "P3m1", "property": "one free layer's structure and bands, and the energy to peel it off the crystal", "method": {"name": "r²SCAN+U+rVV10 (U = 2.7 eV on Mo), with HSE06 for the gap that is marked so", "program": "dft", "known_error": "Layers with moments or a Hubbard U are all but untested against measurement, and in our tests of r²SCAN+rVV10 on others its exfoliation energies lay within the wide scatter of measurements for three crystals and 35% under the one measurement for a fourth, the gaps of 11 monolayers were on average a fifth narrower than tunnelling spectra give on a substrate (which itself narrows them), and the ionisation energies of three dichalcogenides were within 0.15 eV of the usual values on a substrate, so that with the narrow gaps their affinities came out 0.4 to 0.6 eV too large, while wide-gap BN's ionisation energy was 1.5 eV too small. Those tests were all without HSE06."}, "notes": ["The layer is polar, so its ionisation energies and affinities are for its lower face and then its upper one, by the heights in its structure.", "The layer's gap and levels depend on the Hubbard U, and on the program: in our tests on three such layers, two programs' gaps differed by 0.03 to 0.5 eV.", "The layer's values leave out spin–orbit coupling.", "The free layer keeps the order of spins that it has within the crystal, and no other was tried.", "The shortest contact between the crystal's layers is Br–Br.", "The layer was relaxed with about 14 Å of vacuum between its images, keeping its symmetry, and wasn't tested for distortions or unstable vibrations. Its cell is converged to about 0.3% by its stress, with any steps made between relaxations in fixed cells.", "The space group and the ground state are the bulk crystal's, as are the sizes of the errors in the later notes, though their warnings about the method hold for the layer too.", "The remaining notes are on the crystal's structure and ground state.", "r²SCAN+U+rVV10 can choose the wrong magnetic order, or give one to a crystal that really has none."], "caution": "Some of these results are doubtful; see the notes after them.", "values": {"exfoliation_energy_meV_per_Å2": 14.0, "exfoliation_energy_meV_per_atom": 64, "layer_band_gap_eV": 2.72, "layer_gap_is_direct": true, "layer_valence_top_at": "M", "layer_conduction_bottom_at": "M", "layer_band_gap_hse06_eV": 2.32, "layer_ionisation_energy_eV": [6.63, 6.84], "layer_electron_affinity_eV": [3.92, 4.12], "layer_step_in_vacuum_level_eV": 0.21, "layer_magnetic_order": "ferromagnetic", "layer_net_moment_μB_per_formula_unit": 9.0, "layer_thickness_between_outermost_nuclei_Å": 3.05, "layer_strain_when_freed_percent": 0.0, "layer_spacing_in_the_crystal_Å": 6.13, "shortest_contact_between_layers_Å": 3.78}, "structure": {"free_layer": {"layer_group_in_its_standard_setting": "p3m1", "cell": {"a": 7.632, "b": 7.632, "gamma": 120.0}, "columns": ["element", "x", "y", "height_Å", "moment_within_its_sphere_μB"], "atoms": [["Mo", 0.3273, 0.1636, 0.074, 2.35], ["Mo", 0.8364, 0.1636, 0.074, 2.35], ["Mo", 0.8364, 0.6727, 0.074, 2.35], ["Se", 0.0, 0.0, 1.496, -0.12], ["Br", 0.6667, 0.3333, -1.524, 0.01], ["Br", 0.1623, 0.3246, -1.438, -0.01], ["Br", 0.1623, 0.8377, -1.438, -0.01], ["Br", 0.6754, 0.8377, -1.438, -0.01], ["Br", 0.5047, 0.0093, 1.524, -0.01], ["Br", 0.5047, 0.4953, 1.524, -0.01], ["Br", 0.9907, 0.4953, 1.524, -0.01]], "relaxed_in": "r²SCAN+U+rVV10 (U = 2.7 eV on Mo)"}, "bulk_crystal": {"cell": {"a": 7.632, "c": 6.128}, "sites": [["Mo", "3d", 0.1636, 0.8364, 0], ["Se", "1a", 0, 0, 0.2316], ["Br", "1b", "1/3", "2/3", 0.7426], ["Br", "3d", 0.4965, 0.5035, 0.2365], ["Br", "3d", 0.837, 0.163, 0.754]], "relaxed_in": "r²SCAN+U+rVV10 (U = 2.7 eV on Mo)", "starting_structure": "a calculated one, made by putting other elements into a structure from the Materials Project or the Crystallography Open Database and relaxing it with the learned potential PET-OMat"}}, "ground_state": {"method": "r²SCAN+U+rVV10", "program": "dft", "energy_above_hull_meV_per_atom": 11, "magnetic_order": "ferromagnetic", "kind_of_order_is_decided_in_this_method": false}, "notes_on_the_results": {"notes": ["Where the edges lie is less sure than the gap, since other valleys may come close.", "In HSE06, by the DFT code, at the same positions and without spin–orbit coupling or a dipole correction, the layer's gap is 2.32 eV. The crystal's gap in HSE06 is 2.06 eV.", "The remaining notes are on the crystal's structure and ground state.", "The crystal's relaxation moved far from the starting structure.", "The magnetic order is undecided, since the runs disagree on how the lowest states rank.", "A U works against bonds between atoms of Mo or W, and favours moments in their place. In this crystal, atoms of Mo or W have moments, and their polyhedra share edges or faces. Not all such neighbours really bond. But if these do, their moments, their couplings and the gap may be false, and a form with shorter bonds may be more stable.", "The gap in r²SCAN+U+rVV10 may be too narrow, but a U on Mo or W can also open a gap in a crystal that is really a metal."]}, "run_times": {"this_property": ["r²SCAN+U+rVV10 single point, 7 runs (11 atoms, spin-polarised): from 38 s to 77 s (both of those: 45 k-points) on 4 vCPUs (Intel Xeon), summing to 6.0 min.", "r²SCAN+U+rVV10 single point (11 atoms, 45 k-points, spin-polarised): 17 s on 16 vCPUs (Intel Xeon).", "r²SCAN+U+rVV10 relaxation in a fixed cell (11 atoms, 9 k-points, spin-polarised, cell with vacuum, 4 steps): 20 s on 16 vCPUs (Intel Xeon).", "r²SCAN+U+rVV10 single point with band energies, 2 runs (11 atoms, 9 k-points, spin-polarised, cell with vacuum): 17 s (bands at 15 k-points) and 20 s (bands at 10 k-points) on 16 vCPUs (Intel Xeon).", "HSE06 single point with band energies, 2 runs (11 atoms, bands at 2 k-points, spin-polarised): 45 s (36 k-points) and 1.7 min (9 k-points, cell with vacuum) on 16 vCPUs (Intel Xeon).", "PBEsol+U single point, 2 runs (11 atoms, spin-polarised): 12 s (9 k-points) and 13 s (4 k-points, cell with vacuum) on 4 vCPUs (Intel Xeon).", "HSE06 single point, 2 runs (11 atoms, spin-polarised): 34 s (36 k-points) and 38 s (9 k-points, cell with vacuum) on 16 vCPUs (Intel Xeon).", "Together these used 1.7 vCPU-hours."]}}